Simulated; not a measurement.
{"formula": "Ca2InSi2", "space_group": "Cmmm", "property": "optical response and colour of a metal", "method": {"name": "r²SCAN", "program": "dft", "known_error": "In our tests on 21 metals, its reflectance near 633 nm missed the measured one by 4 percentage points in the median, but by 19 to 28 in copper, TiN and AuAl₂, and in an earlier test by 38 in VN."}, "notes": ["The spectrum is that of independent particles, without local fields or spin–orbit coupling. The free electrons' damping isn't calculated, but taken as 0.1 eV. The transitions between bands are smeared by 0.1 eV, and their lifetimes, which would smooth peaks and dips, are left out.", "A reflectance is a flat surface's at normal incidence, and the colour is that of its mirror reflection in daylight. They and ε are means over polarisations. The film is free-standing and has that mean ε, and the sunlight is AM1.5G. The sphere is far smaller than the wavelength, and a value for a range is a mean over photon energy. The dip is the lowest clear local minimum from 390 to 750 nm, and its place is only rough.", "The lowest plasmon is taken as the first energy at which ε₁ rises through zero with an ε₂ under 2, or under 5 if that zero is sharp. The strongest peak of energy loss can lie far higher. Over 8 eV ε₁ often grazes zero, so the plasmon can be many eV wide, and another zero could have counted. Its energy hasn't been tested against measurement."], "values": {"unscreened_plasma_energy_of_free_electrons_eV": 4.54, "least_unscreened_plasma_energy_over_polarisations_eV": 4.32, "polarisation_of_plasmon_and_onset": "along a", "lowest_plasmon_eV": 12.78, "interband_onset_eV": null, "reflectance_percent": {"450 nm": 48, "550 nm": 42, "633 nm": 52, "650 nm": 53}, "permittivity_at_633_nm": {"ε1": -2.1, "ε2": 19}, "dip_in_reflectance": {"wavelength_nm": 540, "reflectance_percent": 42}, "interband_ε2": {"0.5 eV": 24, "0.75 eV": 11, "1 eV": 11, "1.25 eV": 17, "1.5 eV": 19, "2 eV": 17, "3 eV": 14, "5 eV": 5.0}, "plasmonic_quality_−ε1/ε2_at_633_nm": 0.11, "colour_CIELAB": {"L*": 73, "a*": 7, "b*": -2, "C*": 8}, "sunlight_absorbed_by_an_opaque_piece_percent": 47, "daylight_through_a_10_nm_film_percent": 30, "width_of_hyperbolic_range_eV": 0.0, "absorption_of_a_small_sphere_in_water_um2_per_um3": {"400 to 700 nm": 17, "700 to 1350 nm": 8.1}, "mean_interband_ε2_from_800_to_2500_nm": 15}, "structure": {"cell": {"a": 3.817, "b": 14.468, "c": 4.343}, "sites": [["Ca", "4i", 0, 0.1327, 0], ["In", "2c", 0.5, 0, 0.5], ["Si", "4j", 0, 0.2979, 0.5]], "relaxed_in": "r²SCAN", "starting_structure": "a calculated one from the Alexandria database"}, "ground_state": {"method": "r²SCAN", "program": "dft", "energy_above_hull_meV_per_atom": 51, "magnetic_order": "none"}, "notes_on_the_results": {"notes": ["The free electrons' plasma energy is 4.54 eV (4.9 along a, 4.3 along b and 4.4 along c). The plasmon is given for light polarised along a, where the crystal conducts best. That polarisation's ε₁ first rises through zero at 1.06 eV, but with an ε₂ of 14 that is too damped to count as a plasmon. The lowest zero that is sharp, or has little loss, is the plasmon at 12.78 eV.", "Up to 8 eV, the mean ε₂ of the transitions between bands has a local peak of 20 at 1.7 eV. For light polarised along a, the ε₂ of the transitions between bands is already over 1 at 0.3 eV, the lowest energy that is looked at, so no onset is given. A clear window, in which it stays under 1 just above the plasmon, is looked for only where the plasmon lies under 5 eV.", "At 633 nm, by axis, ε is −1.5 + 16i along a, −3.4 + 34i along b and −1.4 + 6.5i along c. Depending on the polarisation, it reflects 52% along a, 64% along b and 40% along c, a contrast of 23 points by the unrounded values.", "Between 0.5 and 5 eV, a small sphere of it in water absorbs with its most prominent peak at 2.12 eV, where its cross-section for each volume is 18 μm² per μm³ and ε is 0.15 + 5.3i for the polarisation that absorbs most. By 5 eV that cross-section has risen further, to 104. The sphere's plasmon needs ε₁ near −3.5 and a small ε₂.", "From 2.11 eV to 5.42 eV, ε₁ is negative for one polarisation and positive for another, and that is the widest of several such stretches. But to count as hyperbolic it has to be larger in size than ε₂ in both, and no such range is 0.05 eV wide. Within that stretch it comes nearest at 4.32 eV, where ε is −5.9 + 8.5i along a, −5.9 + 6.5i along b and 2.9 + 7.1i along c."]}, "run_times": {"this_property": ["r²SCAN single point with independent-particle optics (5 atoms, 480 k-points, 240-point k-mesh for the optics, 66 bands, k·p interpolation between the k-points): 36 s on 4 vCPUs (AMD EPYC)."]}}